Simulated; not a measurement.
{"formula": "K3GdSi2O7", "space_group": "P6_3/mcm", "property": "dielectric response", "method": {"name": "r²SCAN finite displacements for the vibrations and the Born charges, by forces and Berry phases, and HSE06 perturbation theory for the electronic permittivity, at 0 K, in its magnetic order", "program": "dft", "known_error": "In our tests of this method on magnetic insulators in which HSE06 gave a value, most of them with a U, the electronic permittivity was typically 5% from the measured one (12 crystals, whose mean errors reached 10%), and the static one typically 7% (15, many measured at room temperature, whose mean errors reached 21%)."}, "notes": ["Perturbation theory here doesn't take r²SCAN with spin, so the electronic permittivity is HSE06's, on the same structure.", "The indices and the reflectance, at normal incidence, hold well below the gap and above the vibrations, and the polarisability is by Clausius and Mossotti's relation. A single permittivity is a mean over directions, and the single index and the reflectance follow from the mean electronic permittivity. The principal indices are listed lowest first, and the birefringence is their spread.", "Tensors have x along a and y in the plane of a and b, and a Born tensor is that of the atom at its site's listed position, with a row for each direction of the field. An element's sites are numbered in the structure's order.", "The listed frequencies are harmonic, at Γ and transverse, with each degenerate set given once. Stability away from Γ wasn't calculated.", "The remaining notes are on the crystal's structure and ground state.", "The gap in r²SCAN is typically 20 to 30% too narrow, by our tests.", "r²SCAN can choose the wrong magnetic order, or give one to a crystal that really has none."], "caution": "The crystal's structure or ground state is in some doubt; see the notes after the results.", "values": {"static_permittivity": 8.44, "electronic_permittivity": 2.58, "ionic_permittivity": 5.86, "refractive_index": 1.6, "principal_refractive_indices": [1.604, 1.605, 1.605], "birefringence": 0.002, "reflectance_below_the_gap": 0.054, "electronic_polarisability_Å3_per_formula_unit": 16.9, "static_permittivity_tensor": [[8.12, 0, 0], [0, 8.12, 0], [0, 0, 9.09]], "electronic_permittivity_tensor": [[2.58, 0, 0], [0, 2.58, 0], [0, 0, 2.57]], "born_charges_e": [{"site": "K1", "mean": 1.18, "tensor": [[1.07, 0, 0], [0, 1.07, 0], [0, 0, 1.42]]}, {"site": "K2", "mean": 1.16, "tensor": [[1.08, 0.01, 0], [-0.01, 1.08, 0], [0, 0, 1.33]]}, {"site": "K3", "mean": 1.16, "tensor": [[1.19, 0, -0.08], [0, 1.28, 0], [-0.09, 0, 1.01]]}, {"site": "Gd1", "mean": 3.7, "tensor": [[3.46, 0, 0], [0, 3.46, 0], [0, 0, 4.19]]}, {"site": "Gd2", "mean": 4.03, "tensor": [[4.08, 0, 0], [0, 4.08, 0], [0, 0, 3.94]]}, {"site": "Si", "mean": 3.16, "tensor": [[3.11, 0, -0.31], [0, 3.16, 0], [-0.32, 0, 3.22]]}, {"site": "O1", "mean": -1.88, "tensor": [[-1.34, 0, 0], [0, -1.24, 0], [0, 0, -3.05]]}, {"site": "O2", "mean": -1.92, "tensor": [[-2.75, 0, 0.51], [0, -1.32, 0], [0.52, 0, -1.71]]}, {"site": "O3", "mean": -2.0, "tensor": [[-1.8, -0.62, 0.42], [-0.58, -2.36, 0.73], [0.38, 0.75, -1.84]]}], "infrared_active_frequencies_cm-1": [72, 88, 94, 94, 101, 107, 109, 115, 129, 134, 137, 165, 169, 182, 195, 197, 200, 216, 245, 298, 299, 356, 421, 438, 486, 517, 528, 680, 868, 927, 932, 942, 949, 971], "permittivity_that_each_adds": [0.05, 0.26, 0.01, 0.27, 0.01, 0.17, 0.04, 0.13, 0.11, 0.74, 0.23, 0.02, 0.29, 0.72, 0.19, 0.03, 0.69, 0.51, 0.54, 0.02, 0.02, 0.01, 0.0, 0.08, 0.13, 0.02, 0.01, 0.02, 0.08, 0.14, 0.21, 0.07, 0.04, 0.01], "other_optical_frequencies_cm-1": [40, 41, 42, 60, 67, 67, 80, 87, 90, 91, 94, 96, 97, 101, 102, 102, 106, 107, 109, 112, 112, 113, 115, 119, 123, 126, 134, 135, 136, 137, 139, 140, 145, 147, 149, 151, 151, 154, 154, 159, 162, 162, 164, 164, 170, 174, 177, 179, 182, 183, 185, 186, 189, 189, 196, 199, 215, 218, 219, 234, 257, 258, 274, 279, 288, 289, 301, 311, 312, 313, 315, 347, 351, 357, 363, 363, 420, 433, 438, 440, 457, 459, 485, 485, 488, 493, 495, 508, 520, 520, 524, 530, 532, 535, 536, 674, 679, 685, 864, 868, 898, 928, 930, 931, 931, 935, 937, 940, 942, 945, 952, 963, 968, 968, 984, 1015, 1037, 1044, 1053, 1055], "highest_polar_longitudinal_frequency_cm-1": 1039}, "structure": {"cell": {"a": 9.94, "c": 14.452}, "sites": [["K", "2b", 0, 0, 0], ["K", "4c", "1/3", "2/3", 0.25], ["K", "12k", 0.3314, 0, 0.0896], ["Gd", "2a", 0, 0, 0.25], ["Gd", "4d", "1/3", "2/3", 0], ["Si", "12k", 0.3411, 0, 0.6433], ["O", "6g", 0.595, 0, 0.25], ["O", "12k", 0.178, 0, 0.6463], ["O", "24l", 0.1543, 0.4761, 0.593]], "relaxed_in": "r²SCAN", "starting_structure": "a measured one from the Crystallography Open Database"}, "ground_state": {"method": "r²SCAN", "program": "dft", "energy_above_hull_meV_per_atom": 0, "magnetic_order": "ferromagnetic", "kind_of_order_is_decided_in_this_method": false}, "notes_on_the_results": {"notes": ["Of the 5.86 that the ions add to the mean permittivity, 0.74 comes from the vibration at 134 cm⁻¹ (kinetic energy 58% K and 30% O), 0.72 from that at 182 cm⁻¹ (68% O, 15% Si and 12% Gd) and 0.69 from that at 200 cm⁻¹ (55% O, 25% Gd and 16% Si). The lowest vibration that adds 0.1 or more is at 88 cm⁻¹ (83% K and 13% Gd), and adds 0.26. The polar vibrations' mean frequency, weighted by what each adds and taken over inverse squares, is 158 cm⁻¹.", "The lowest optical vibration's kinetic energy is 63% O and 32% Gd, and the highest one's 64% O and 36% Si.", "The structure's symmetry forbids piezoelectricity.", "For comparison, the crystal was relaxed again and calculated wholly in PBEsol. Its volume there is 0.6% smaller. Its gap on the k-mesh is then 3.40 eV. That gives a mean electronic permittivity of 2.86 and a static one of 9.59, with the lowest vibration at 14 cm⁻¹. That relaxation, and any run in PBEsol with phonons or Berry phases, count in this record's times, but not in its values.", "The remaining notes are on the crystal's structure and ground state.", "The magnetic order is undecided, since the lowest states are too close to rank with confidence."]}, "run_times": {"this_property": ["r²SCAN finite-difference Γ-point phonons with their ground state (78 atoms, 18 k-points, spin-polarised): 21 min on 16 vCPUs (AMD EPYC).", "r²SCAN single point with Berry-phase polarisation, 29 runs (78 atoms, 18 k-points, spin-polarised): 21 s to 4.4 min each on 16 vCPUs, summing to 38 min.", "HSE06 single point (78 atoms, 4 k-points, spin-polarised): 3.8 min on 16 vCPUs (Intel Xeon).", "HSE06 DFPT permittivity and Born charges with their ground state (78 atoms, 4 k-points, further k-points of its own for the field's response, spin-polarised): 13 min on 32 vCPUs (Intel Xeon).", "PBEsol single point, 2 runs (78 atoms, spin-polarised): 32 s (18 k-points) and 35 s (48 k-points) on 16 vCPUs (AMD EPYC).", "PBEsol relaxation (78 atoms, 18 k-points, spin-polarised, 5 steps): 40 s on 16 vCPUs (AMD EPYC).", "PBEsol single point with band energies, 2 runs (78 atoms, 48 k-points, spin-polarised): 41 s (bands at 3 k-points) and 74 s (bands at 34 k-points) on 16 vCPUs (AMD EPYC).", "PBEsol DFPT Γ-point phonons, permittivity and Born charges with their ground state (78 atoms, 18 k-points, further k-points of its own for the field's response, spin-polarised): 11 min on 16 vCPUs (AMD EPYC).", "Together these used 28 vCPU-hours."]}}